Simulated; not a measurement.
{"formula": "La3ZnGa2", "space_group": "P-3m1", "property": "electric field gradients and quadrupole couplings", "method": {"name": "r²SCAN", "program": "dft", "known_error": "In our tests on 74 crystals, 83 quadrupole couplings of various elements lay typically 10% from the measured ones, and within 25% four times in five, though small ones can be far off."}, "notes": ["The gradients are for atoms at rest. Vzz is the tensor's principal value of largest size. A coupling is the size of eQVzz/h, for the isotope's tabulated quadrupole moment Q (Stone, IAEA, INDC(NDS)-0833, 2021). A site's number counts its element's sites in the structure's order.", "At La1, La2, La3 and Zn, a coarser mesh of k-points may change the gradient by up to a quarter, or by 0.04 × 10²¹ V/m² where it is small."], "caution": "Some of these results are doubtful; see the notes after them.", "structure": {"cell": {"a": 5.334, "c": 13.062}, "sites": [["La", "2c", 0, 0, 0.2491], ["La", "2d", "1/3", "2/3", 0.0816], ["La", "2d", "1/3", "2/3", 0.582], ["Zn", "2d", "1/3", "2/3", 0.3308], ["Ga", "1a", 0, 0, 0], ["Ga", "1b", 0, 0, 0.5], ["Ga", "2d", "1/3", "2/3", 0.8274]], "relaxed_in": "r²SCAN", "starting_structure": "a calculated one from the Alexandria database"}, "values": {"sites": {"La1": {"Vzz_1e21_V_per_m2": -1.89, "asymmetry": 0.0, "isotope": "139La", "quadrupole_coupling_size_MHz": 9.4, "highest_NQR_line_MHz": 2.01}, "La2": {"Vzz_1e21_V_per_m2": 1.55, "asymmetry": 0.0, "isotope": "139La", "quadrupole_coupling_size_MHz": 7.72, "highest_NQR_line_MHz": 1.65}, "La3": {"Vzz_1e21_V_per_m2": 0.34, "asymmetry": 0.0, "isotope": "139La", "quadrupole_coupling_size_MHz": 1.71, "highest_NQR_line_MHz": 0.366}, "Zn": {"Vzz_1e21_V_per_m2": 0.24, "asymmetry": 0.0, "isotope": "67Zn", "quadrupole_coupling_size_MHz": 0.713, "highest_NQR_line_MHz": 0.214}, "Ga1": {"Vzz_1e21_V_per_m2": -0.76, "asymmetry": 0.0, "Vzz_axis": "along c (towards a neighbouring La)", "isotope": "69Ga", "quadrupole_coupling_size_MHz": 3.15, "highest_NQR_line_MHz": 1.57}, "Ga2": {"Vzz_1e21_V_per_m2": 0.23, "asymmetry": 0.0, "Vzz_axis": "along c (towards a neighbouring La)", "isotope": "69Ga", "quadrupole_coupling_size_MHz": 0.959, "highest_NQR_line_MHz": 0.48}, "Ga3": {"Vzz_1e21_V_per_m2": 0.21, "asymmetry": 0.0, "Vzz_axis": "along c (towards a neighbouring La)", "isotope": "69Ga", "quadrupole_coupling_size_MHz": 0.872, "highest_NQR_line_MHz": 0.436}}}, "ground_state": {"method": "r²SCAN", "program": "dft", "energy_above_hull_meV_per_atom": 41, "magnetic_order": "none"}, "notes_on_the_results": {"notes": ["At Ga1, a coarser mesh of k-points changes the gradient by 12%.", "At Ga2, a coarser mesh of k-points changes the gradient by 17%.", "By Löwdin's projections, Ga1's p orbital along the axis of Vzz holds 0.72 electrons, and the two across it 0.71 each on average; Ga2's p orbital along the axis of Vzz holds 0.83 electrons, and the two across it 0.82 each on average; Ga3's p orbital along the axis of Vzz holds 0.76 electrons, and the two across it 0.77 each on average. These counts move charge from anions to cations, so they compare only between sites with like neighbours, and to about 0.03 electron. In our tests an imbalance of under 0.2 electron followed the gradient poorly."]}, "run_times": {"this_property": ["r²SCAN single point with electric field gradients (12 atoms, 576 k-points): 13 s on 16 vCPUs (AMD EPYC).", "r²SCAN single point with electric field gradients (12 atoms, 324 k-points): 34 s on 4 vCPUs (AMD EPYC).", "r²SCAN single point (12 atoms, 324 k-points): 44 s on 4 vCPUs (AMD EPYC).", "Together these used 8.7 vCPU-minutes."]}}